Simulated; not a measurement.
{"formula": "Ti6CuSe2", "space_group": "P-62m", "property": "orbital make-up of the electronic states", "method": {"name": "r²SCAN, with Löwdin's projections of the states", "program": "our DFT code", "known_error": "In our tests on 61 crystals, our DFT code and VASP agreed within 0.05 eV on a centre and 1 point on a share nine times in ten, but another choice of orbitals often changes a share by 10 to 60% of itself, and typically moves a centre by 0.1 eV, or by 0.3 for an early metal's d and 0.7 for a metal's p."}, "notes": ["Our DFT code projects the states on free atoms' orbitals, made orthogonal by Löwdin's method, and our own script averages over energy, so counts and shares are approximate.", "A shell's centre is the mean energy of the middle 80% of its filled states, over all its element's atoms, and its marks are the means around their 10% and 90% points. Its count includes its share of the bonds, so a formally empty shell has one too.", "Energies are from the Fermi level, and states are counted down to −12 eV, or −17 for Ti 3d and Se 4p. A shell may have gaps between its marks, so its centre is a mean and needn't be a level. Weight in a distant band can pull a mark far out, and the centre too.", "Densities of states are of both spins, and are converged to about 5%, except beside narrow peaks and in dips. Those at the Fermi level are averaged over about 0.1 eV, so beside a steep edge they take in its tail.", "The rest of the states lies in shells that aren't named, such as most elements' outer s, or in no orbital, as between the atoms. Most metals' empty p shells aren't projected on, so their neighbours' counts and shares take in part of that weight.", "These states are calculated without spin–orbit coupling, which would split Se 4p."], "values": {"filled_shells": {"Ti 3d": {"electrons_per_atom": 3.1, "centre_eV": -1.6, "lower_mark_eV": -5.3, "upper_mark_eV": -0.4}, "Cu 3d": {"electrons_per_atom": 9.5, "centre_eV": -4.13, "lower_mark_eV": -4.3, "upper_mark_eV": -3.5}, "Se 4p": {"electrons_per_atom": 4.5, "centre_eV": -5.93, "lower_mark_eV": -7.1, "upper_mark_eV": -4.0}}, "states_at_the_fermi_level_per_eV_per_atom": 0.54, "mean_states_per_eV_per_atom_in_ranges_from_the_fermi_level": {"−1.5 to 0 eV": 1.01, "−0.3 to 0 eV": 0.58, "0 to 0.3 eV": 0.58, "0 to 1.5 eV": 0.93}, "shares_at_the_fermi_level_percent": {"Ti 3d": 85, "Cu 3d": 5, "Se 4p": 2, "the rest": 8}, "states_at_the_fermi_level_per_eV_per_atom_of_its_element": {"Ti 3d": 0.69, "Cu 3d": 0.27, "Se 4p": 0.038}}, "structure": {"cell": {"a": 6.839, "c": 3.498}, "sites": [["Ti", "3f", 0.4127, 0, 0], ["Ti", "3g", 0.7508, 0, 0.5], ["Cu", "1a", 0, 0, 0], ["Se", "2d", "1/3", "2/3", 0.5]], "relaxed_in": "r²SCAN", "starting_structure": "a calculated one from the Open Quantum Materials Database"}, "ground_state": {"method": "r²SCAN", "program": "our DFT code", "energy_above_hull_meV_per_atom": 26, "magnetic_order": "none"}, "notes_on_the_results": {"notes": ["Within 1.5 eV of the Fermi level the density of states, per eV and atom and averaged over about 0.1 eV, is highest (1.45) at −0.95 eV. It stays above half of that from −1.43 to −0.28 eV. Within 1.5 eV of the Fermi level it is lowest (0.50) at −0.10 eV."]}, "run_times": {"this_property": ["Our DFT code, r²SCAN single point with density of states (9 atoms, 360 k-points, 2,299-point k-mesh for the density of states): 71 s on 4 vCPUs (AMD EPYC)."]}}